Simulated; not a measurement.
{"formula": "(NH4)2CdNi(SCN)6", "space_group": "P2_1/c", "property": "refractive index and optical absorption", "method": {"name": "r²SCAN+rVV10 by independent particles, moved to HSE06's gap, without excitons, local fields, phonons or spin–orbit coupling", "program": "dft", "known_error": "We have no test on magnets, and in our tests on 54 other crystals with direct gaps over 1.2 eV, it missed the refractive index measured below the gap by 3% on average."}, "notes": ["In a magnet one shift for all transitions is crude, and those within an ion's own shell, which colour many such crystals, are missing.", "HSE06 can open a false gap in a magnetic chalcogenide, pnictide or intermetallic compound of V, Cr, Fe, Co or Ni that is really a metal, or make a real gap far too wide: in one of our tests three times the measured one.", "The onsets share the error of HSE06's gap. In our tests on 44 magnetic insulators of 3d metals, HSE06 missed the measured gap, mostly an edge of absorption, by 0.7 eV on average, and was usually too wide.", "The remaining notes are on the crystal's structure and ground state.", "Without a U, the gap in r²SCAN+rVV10 of a compound with moments on an open d shell can be several times too narrow.", "r²SCAN+rVV10 can choose the wrong magnetic order, or give one to a crystal that really has none."], "caution": "The crystal's structure or ground state is in some doubt; see the notes after the results.", "values": {"refractive_index_at_long_wavelengths": 1.86, "electronic_permittivity": 3.46, "refractive_index_at_589_nm": 1.9, "refractive_index_at_589_nm_by_polarisation": {"along b": 1.84, "at 13° from c": 1.86, "at 19° from a": 2.01}, "birefringence_at_long_wavelengths": 0.158, "birefringence_at_589_nm": 0.171, "abbe_number": 28, "onset_of_direct_absorption_at_1_per_μm_eV": 4.89, "onset_above_band_gap_eV": 0.55, "onset_of_direct_absorption_at_10_per_μm_eV": 5.27, "direct_absorption_at_589_nm_per_μm": 0, "efficiency_of_an_ideal_solar_cell_0.5_μm_thick_by_direct_absorption_percent": 0.0}, "structure": {"cell": {"a": 8.607, "b": 8.587, "c": 14.025, "beta": 122.24}, "sites": [["Cd", "2a", 0, 0, 0], ["Ni", "2d", 0.5, 0, 0.5], ["C", "4e", 0.1141, 0.0402, 0.2682], ["C", "4e", 0.2269, 0.6532, 0.0599], ["C", "4e", 0.4131, 0.187, 0.0871], ["N", "4e", 0.2483, 0.1439, 0.7228], ["N", "4e", 0.26, 0.0228, 0.3486], ["N", "4e", 0.3555, 0.6149, 0.0581], ["N", "4e", 0.4466, 0.2062, 0.5499], ["H", "4e", 0.1533, 0.1518, 0.6374], ["H", "4e", 0.1903, 0.0932, 0.7634], ["H", "4e", 0.2969, 0.2528, 0.7547], ["H", "4e", 0.3577, 0.0755, 0.7381], ["S", "4e", 0.0469, 0.6988, 0.066], ["S", "4e", 0.0881, 0.5736, 0.3459], ["S", "4e", 0.3653, 0.0403, 0.1428]], "relaxed_in": "r²SCAN+rVV10", "starting_structure": "a measured one from the Crystallography Open Database"}, "ground_state": {"method": "r²SCAN+rVV10", "program": "dft", "energy_above_hull_meV_per_atom": 181, "magnetic_order": "ferromagnetic", "kind_of_order_is_decided_in_this_method": false}, "notes_on_the_results": {"notes": ["Every transition is moved up by 1.26 eV, which makes the least direct gap 4.39 eV, as in HSE06. The band gap in HSE06 is 4.34 eV, and without a phonon or the flip of a spin nothing is absorbed between the two.", "The transition across r²SCAN+rVV10's least direct gap, at Γ, is forbidden or nearly so: its Kane energy 2|p|²/m is under 0.01 eV. The first transition at that point whose mean Kane energy is 1 eV or more lies 0.92 eV higher.", "Direct absorption that is under 1 per μm, but can still matter in a thick piece, begins at the least direct gap of 4.39 eV.", "Some polarisation reaches 1 per μm at 4.49 eV, and at 5.02 eV all of them do, a spread of 0.54 eV. The first polarisation lies at 7° from a and the last perpendicular to the ab plane, 81° apart. In between, the strongest absorption falls back to 0.95 per μm, at 4.60 eV.", "Up to 11 eV, the mean ε₂, smoothed by 0.1 eV, has a peak of 7.2 at 7.1 eV.", "The remaining notes are on the crystal's structure and ground state.", "The magnetic order is undecided, since the lowest states are too close to rank with confidence. The spins lie 8.2 Å or more apart and hardly couple, so they would be paramagnetic at all but the lowest temperatures.", "The gap depends on the order: in r²SCAN+rVV10 and on the same k-points, another state, with opposed spins and no net moment, has a gap that is 0.08 eV wider."]}, "run_times": {"this_property": ["HSE06 single point with band energies (60 atoms, 8 k-points, bands at 4 k-points, spin-polarised): 71 s on 32 vCPUs (AMD EPYC).", "r²SCAN+rVV10 single point with independent-particle optics (60 atoms, 54 k-points, 342 bands, k·p interpolation between the k-points, spin-polarised): 3.1 min on 16 vCPUs (AMD EPYC).", "r²SCAN+rVV10 single point with independent-particle optics (60 atoms, 54 k-points, 1 k-point for the optics, 105 empty bands, spin-polarised): 2.7 min on 16 vCPUs (AMD EPYC).", "Together these used 2.2 vCPU-hours."]}}